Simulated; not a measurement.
{"material": "amorphous Nb₀.₈Si₀.₂O₂.₄ on GaP", "family": "amorphous insulators on silicon, germanium and other cubic channels", "design": {"channel": "GaP", "host": "Nb", "guest": "Si", "share": 0.2, "nitrogen": 0}, "what": "one periodic stack of amorphous Nb₀.₈Si₀.₂O₂.₄ and GaP(001), with two interfaces", "formula": "Ga48Nb28O96P40Si7", "method": "A stack is periodic, with two abrupt interfaces on GaP(001), and has no native oxide, interlayer, hydrogen or fixed charge. Both of the channel's faces end in Ga. The insulator has just enough extra anions to take the electrons of the faces' cut bonds. The insulator was melted and quenched between the faces by the learned potential PET-MAD, with every mass set to 25 u, under restraints that keep the channel whole, its back bonds free of anions, the anions apart and the film unpolarised. Then r²SCAN relaxed it for up to about eight steps at one k-point, with the channel's inner planes held, and lined up the two sides by the potentials at their atoms. The insulator's edges are medians over 6 cells of the glass alone, which PET-MAD quenched and r²SCAN relaxed. They are from PBE0 with 1/ε∞ of exact exchange, in one snapshot of PET-MAD's zero-point and 300 K vibrations. The channel's edges are HSE06's at r²SCAN's lattice, with the valence edge raised as spin–orbit coupling raises r²SCAN's. The code is our DFT code, but for the channel's lattice and spin–orbit shift and the glass's ε∞, which are VASP's.", "check_against_measurements": {"summary": "This method failed its check, against internal photoemission from one group on 12 channels and photoemission from seven groups on silicon. Between channels, a change in the insulator's conduction edge over the channel's valence edge was 0.68 eV off (root mean square), where 0.5 was allowed and predicting no change gives 0.70. A change of insulator was 0.69 eV off for electrons, against 0.64, and 0.87 for holes, against 0.92. Without silica, both were about twice as far off as predicting no change. Against internal photoemission, the conduction edges of insulators other than silica lay 0.5 eV too low on silicon, on average, and 0.5 eV too high on germanium. Barriers for holes were 0.7 eV too high on average, and Al₂O₃'s and HfO₂'s on silicon 0.9 to 2.3 eV too high. Nine of the alloy channels weren't compared, SiGe among them. The channel's gap, which the barrier for electrons subtracts, is unchecked, as are the density, the permittivity and the bonds.", "properties": {}}, "caveats": ["The potential feels no long-range field, and it sets where the ions near the interface end up, and so the interface's dipole. Melting eight pairs again in r²SCAN moved their mean barriers by up to 0.7 eV, and the standard errors leave that out.", "A stack has a gap if r²SCAN gives it over 0.3 eV at its one k-point. The others are averaged in, and the mean is unsound if they are the majority.", "By our own rule, a cell is partly crystallised if its cations' strongest Bragg peak is over half a perfect crystal's. Glassy ones have 0.15 to 0.4 of it, and some lie between.", "The hybrid's gaps of these glasses can miss those of real films by about 2 eV either way. Silica's is 9.9 eV against a measured 8.9 (Afanas'ev and Stesmans, 2000)."], "this_stack": {"electron_barrier_ev": 0.307, "hole_barrier_ev": 3.151, "r2scan_gap_at_one_k_point_ev": 1.567}, "mean_of_all_stacks": {"electron_barrier_ev": 0.018, "hole_barrier_ev": 3.44, "percent_with_a_gap": 90.0}, "partly_crystallised": false, "strongest_bragg_peak_of_the_cations": 0.198, "mean_atom_of_the_channel_faces": {"bonds_to_insulator_anions": 2.0, "bonds_to_insulator_cations": 0.062, "bonds_along_the_face": 0.0, "share_with_under_four_bonds": 0.062}, "largest_force_left_ev_angstrom": 0.147, "quench_ps": 13.8, "structure_from_learned_potential": {"lattice_angstrom": [[10.9, 0.0, 0.0], [0.0, 10.9, 0.0], [0.0, 0.0, 36.755]], "sites_fractional": [["Ga", 0.0303, 0.0064, 0.3757], ["Ga", 0.2428, 0.2193, 0.3747], ["Ga", 0.9823, 0.5049, 0.3667], ["Ga", 0.2122, 0.7317, 0.371], ["Ga", 0.5363, 0.0411, 0.375], ["Ga", 0.756, 0.276, 0.3667], ["Ga", 0.4972, 0.519, 0.3691], ["Ga", 0.7388, 0.7169, 0.3656], ["P", 0.1297, 0.374, 0.3389], ["P", 0.3807, 0.1198, 0.3346], ["P", 0.1245, 0.8773, 0.3326], ["P", 0.3629, 0.6306, 0.3333], ["P", 0.6129, 0.3818, 0.3315], ["P", 0.8814, 0.1264, 0.3384], ["P", 0.6279, 0.8794, 0.3396], ["P", 0.8726, 0.6225, 0.3255], ["Ga", 0.0026, 0.2505, 0.2991], ["Ga", 0.2546, 0.9985, 0.2968], ["Ga", 0.0027, 0.7548, 0.2947], ["Ga", 0.2475, 0.4961, 0.2973], ["Ga", 0.4963, 0.2479, 0.2962], ["Ga", 0.7551, 0.0035, 0.2992], ["Ga", 0.4973, 0.7551, 0.2982], ["Ga", 0.743, 0.4949, 0.2937], ["P", 0.125, 0.125, 0.2595], ["P", 0.375, 0.375, 0.2595], ["P", 0.125, 0.625, 0.2595], ["P", 0.375, 0.875, 0.2595], ["P", 0.625, 0.125, 0.2595], ["P", 0.875, 0.375, 0.2595], ["P", 0.625, 0.625, 0.2595], ["P", 0.875, 0.875, 0.2595], ["Ga", 0.0, 0.0, 0.2224], ["Ga", 0.25, 0.25, 0.2224], ["Ga", 0.0, 0.5, 0.2224], ["Ga", 0.25, 0.75, 0.2224], ["Ga", 0.5, 0.0, 0.2224], ["Ga", 0.75, 0.25, 0.2224], ["Ga", 0.5, 0.5, 0.2224], ["Ga", 0.75, 0.75, 0.2224], ["P", 0.125, 0.375, 0.1853], ["P", 0.375, 0.125, 0.1853], ["P", 0.125, 0.875, 0.1853], ["P", 0.375, 0.625, 0.1853], ["P", 0.625, 0.375, 0.1853], ["P", 0.875, 0.125, 0.1853], ["P", 0.625, 0.875, 0.1853], ["P", 0.875, 0.625, 0.1853], ["Ga", 0.0, 0.25, 0.1483], ["Ga", 0.25, 0.0, 0.1483], ["Ga", 0.0, 0.75, 0.1483], ["Ga", 0.25, 0.5, 0.1483], ["Ga", 0.5, 0.25, 0.1483], ["Ga", 0.75, 0.0, 0.1483], ["Ga", 0.5, 0.75, 0.1483], ["Ga", 0.75, 0.5, 0.1483], ["P", 0.125, 0.125, 0.1112], ["P", 0.375, 0.375, 0.1112], ["P", 0.125, 0.625, 0.1112], ["P", 0.375, 0.875, 0.1112], ["P", 0.625, 0.125, 0.1112], ["P", 0.875, 0.375, 0.1112], ["P", 0.625, 0.625, 0.1112], ["P", 0.875, 0.875, 0.1112], ["Ga", 0.9964, 0.0012, 0.0731], ["Ga", 0.2517, 0.2466, 0.0727], ["Ga", 0.9968, 0.498, 0.0738], ["Ga", 0.2481, 0.7555, 0.0748], ["Ga", 0.4965, 0.0045, 0.0739], ["Ga", 0.752, 0.2488, 0.0727], ["Ga", 0.4995, 0.4999, 0.0756], ["Ga", 0.7569, 0.7493, 0.0749], ["P", 0.1176, 0.3686, 0.037], ["P", 0.3803, 0.1281, 0.0333], ["P", 0.126, 0.8752, 0.0349], ["P", 0.3773, 0.6327, 0.0409], ["P", 0.6199, 0.3771, 0.0381], ["P", 0.8898, 0.1351, 0.034], ["P", 0.627, 0.8743, 0.0406], ["P", 0.8831, 0.6289, 0.0359], ["Ga", 0.0552, 0.2468, 0.9855], ["Ga", 0.243, 0.0096, 0.9985], ["Ga", 0.0313, 0.7266, 0.9973], ["Ga", 0.2527, 0.5025, 0.0087], ["Ga", 0.47, 0.2979, 0.9975], ["Ga", 0.7462, 0.0102, 0.0085], ["Ga", 0.5226, 0.7319, 0.0043], ["Ga", 0.7245, 0.5253, 0.0049], ["O", 0.4735, 0.7047, 0.4677], ["O", 0.625, 0.5506, 0.8214], ["O", 0.3655, 0.2763, 0.4077], ["Nb", 0.7388, 0.5077, 0.4272], ["O", 0.748, 0.4205, 0.5969], ["O", 0.4126, 0.5173, 0.4118], ["O", 0.0828, 0.4672, 0.5983], ["O", 0.3252, 0.769, 0.6383], ["Si", 0.6787, 0.0119, 0.92], ["O", 0.2492, 0.4127, 0.7441], ["O", 0.92, 0.2242, 0.9539], ["O", 0.9731, 0.7572, 0.7359], ["Nb", 0.9587, 0.1633, 0.7161], ["O", 0.1183, 0.5179, 0.8072], ["Si", 0.0652, 0.5183, 0.6386], ["O", 0.6319, 0.3777, 0.4311], ["O", 0.4721, 0.3424, 0.5872], ["O", 0.1511, 0.6134, 0.9754], ["O", 0.2376, 0.5642, 0.4774], ["O", 0.4458, 0.2873, 0.8862], ["O", 0.6405, 0.2525, 0.6435], ["O", 0.4682, 0.4928, 0.7018], ["O", 0.4768, 0.8239, 0.5747], ["O", 0.1605, 0.8379, 0.6889], ["O", 0.2451, 0.3045, 0.8206], ["Si", 0.6108, 0.6753, 0.7967], ["O", 0.5461, 0.2714, 0.9546], ["Nb", 0.329, 0.7967, 0.5865], ["O", 0.6276, 0.632, 0.9824], ["O", 0.3658, 0.3201, 0.6672], ["O", 0.0761, 0.2493, 0.7402], ["Nb", 0.618, 0.5344, 0.72], ["O", 0.0066, 0.7105, 0.8131], ["O", 0.8058, 0.9616, 0.9028], ["O", 0.241, 0.9466, 0.58], ["O", 0.937, 0.9976, 0.7363], ["O", 0.3916, 0.4557, 0.5235], ["O", 0.4073, 0.0903, 0.9285], ["Nb", 0.0426, 0.302, 0.5778], ["Nb", 0.9448, 0.865, 0.9098], ["O", 0.1123, 0.6597, 0.642], ["Nb", 0.2517, 0.1226, 0.5758], ["O", 0.6508, 0.348, 0.535], ["O", 0.0411, 0.5881, 0.5208], ["Nb", 0.8975, 0.378, 0.9335], ["O", 0.9333, 0.7468, 0.876], ["O", 0.2119, 0.2178, 0.8935], ["O", 0.6308, 0.1384, 0.9023], ["Si", 0.968, 0.7408, 0.418], ["O", 0.0787, 0.3866, 0.9496], ["Nb", 0.4767, 0.3202, 0.5317], ["O", 0.9186, 0.5205, 0.6488], ["O", 0.1276, 0.4459, 0.8713], ["Nb", 0.7972, 0.6569, 0.6625], ["O", 0.059, 0.9908, 0.9019], ["Nb", 0.999, 0.8971, 0.6975], ["O", 0.8966, 0.4606, 0.4575], ["O", 0.3782, 0.5079, 0.8482], ["O", 0.638, 0.1789, 0.3911], ["Nb", 0.3552, 0.6384, 0.4443], ["O", 0.2735, 0.6241, 0.6942], ["O", 0.8348, 0.6841, 0.4061], ["Nb", 0.8952, 0.5826, 0.4913], ["O", 0.5203, 0.7448, 0.8256], ["Nb", 0.1465, 0.534, 0.9264], ["O", 0.2868, 0.7615, 0.4136], ["Nb", 0.9029, 0.6813, 0.7744], ["O", 0.9647, 0.7992, 0.956], ["Nb", 0.292, 0.4502, 0.6968], ["O", 0.4839, 0.0594, 0.4232], ["O", 0.1596, 0.378, 0.5387], ["Si", 0.7725, 0.4117, 0.5533], ["Nb", 0.1388, 0.3683, 0.7861], ["O", 0.3438, 0.3941, 0.9847], ["Nb", 0.291, 0.3574, 0.8717], ["O", 0.7117, 0.4804, 0.6737], ["O", 0.147, 0.6682, 0.8901], ["O", 0.8252, 0.2058, 0.7533], ["O", 0.2943, 0.9486, 0.8862], ["O", 0.0944, 0.1464, 0.5552], ["Nb", 0.5051, 0.2277, 0.4313], ["O", 0.4523, 0.8212, 0.9683], ["O", 0.9767, 0.3224, 0.8004], ["Si", 0.5051, 0.2005, 0.9187], ["O", 0.677, 0.4099, 0.7489], ["O", 0.6938, 0.0181, 0.9632], ["Nb", 0.0363, 0.5969, 0.8552], ["O", 0.143, 0.4396, 0.669], ["O", 0.6128, 0.5363, 0.8889], ["O", 0.3662, 0.1834, 0.542], ["O", 0.2612, 0.9313, 0.9532], ["O", 0.7979, 0.5426, 0.5332], ["O", 0.7221, 0.6752, 0.7097], ["O", 0.808, 0.4527, 0.9673], ["Nb", 0.7888, 0.3499, 0.6437], ["O", 0.9311, 0.2803, 0.617], ["O", 0.868, 0.5297, 0.8439], ["O", 0.7271, 0.6089, 0.4667], ["O", 0.4124, 0.7228, 0.8976], ["O", 0.9696, 0.5338, 0.9094], ["Nb", 0.2135, 0.0604, 0.9156], ["O", 0.8869, 0.5149, 0.7637], ["Nb", 0.4684, 0.2558, 0.6298], ["O", 0.2977, 0.4664, 0.9152], ["O", 0.8918, 0.8137, 0.6673], ["O", 0.0638, 0.6471, 0.393], ["O", 0.2666, 0.6568, 0.5593], ["O", 0.9807, 0.8818, 0.4068], ["Si", 0.2201, 0.725, 0.6662], ["O", 0.7206, 0.3247, 0.8206], ["O", 0.8476, 0.4147, 0.3882], ["O", 0.5765, 0.9104, 0.9081], ["O", 0.4911, 0.2486, 0.4814], ["Nb", 0.4149, 0.8786, 0.9231], ["O", 0.6399, 0.5944, 0.3876], ["O", 0.6973, 0.6949, 0.6291], ["Nb", 0.8174, 0.347, 0.7785], ["O", 0.1584, 0.1253, 0.969], ["O", 0.8659, 0.2672, 0.6847], ["Nb", 0.205, 0.5338, 0.527], ["O", 0.794, 0.3457, 0.8928], ["O", 0.4069, 0.112, 0.6148], ["Nb", 0.7278, 0.45, 0.8571], ["O", 0.1326, 0.1183, 0.395], ["O", 0.5506, 0.6376, 0.7586], ["O", 0.9007, 0.3358, 0.5475], ["O", 0.2006, 0.2448, 0.6069], ["O", 0.9696, 0.7142, 0.4615], ["O", 0.0236, 0.0573, 0.6774], ["Nb", 0.488, 0.6216, 0.8629], ["O", 0.7446, 0.7378, 0.79]]}, "structure_after_r2scan": {"lattice_angstrom": [[10.9, 0.0, 0.0], [0.0, 10.9, 0.0], [0.0, 0.0, 36.755]], "sites_fractional": [["Ga", 0.0306, 0.0095, 0.3752], ["Ga", 0.2435, 0.2221, 0.3736], ["Ga", 0.9835, 0.506, 0.3669], ["Ga", 0.2133, 0.7337, 0.3709], ["Ga", 0.5363, 0.0428, 0.3748], ["Ga", 0.7563, 0.277, 0.3668], ["Ga", 0.4964, 0.5196, 0.3697], ["Ga", 0.7396, 0.7192, 0.3649], ["P", 0.1298, 0.3754, 0.3386], ["P", 0.3812, 0.1204, 0.3341], ["P", 0.1249, 0.8787, 0.3324], ["P", 0.3627, 0.6313, 0.3334], ["P", 0.6129, 0.3829, 0.3317], ["P", 0.8817, 0.1275, 0.3384], ["P", 0.6277, 0.881, 0.3395], ["P", 0.8738, 0.6236, 0.3254], ["Ga", 0.0028, 0.2512, 0.2989], ["Ga", 0.2548, 0.9991, 0.2965], ["Ga", 0.0037, 0.7556, 0.2946], ["Ga", 0.2478, 0.4968, 0.2971], ["Ga", 0.4972, 0.2487, 0.2961], ["Ga", 0.7552, 0.0041, 0.299], ["Ga", 0.498, 0.7555, 0.2983], ["Ga", 0.7434, 0.4954, 0.2938], ["P", 0.125, 0.125, 0.2595], ["P", 0.375, 0.375, 0.2595], ["P", 0.125, 0.625, 0.2595], ["P", 0.375, 0.875, 0.2595], ["P", 0.625, 0.125, 0.2595], ["P", 0.875, 0.375, 0.2595], ["P", 0.625, 0.625, 0.2595], ["P", 0.875, 0.875, 0.2595], ["Ga", 0.0, 0.0, 0.2224], ["Ga", 0.25, 0.25, 0.2224], ["Ga", 0.0, 0.5, 0.2224], ["Ga", 0.25, 0.75, 0.2224], ["Ga", 0.5, 0.0, 0.2224], ["Ga", 0.75, 0.25, 0.2224], ["Ga", 0.5, 0.5, 0.2224], ["Ga", 0.75, 0.75, 0.2224], ["P", 0.125, 0.375, 0.1853], ["P", 0.375, 0.125, 0.1853], ["P", 0.125, 0.875, 0.1853], ["P", 0.375, 0.625, 0.1853], ["P", 0.625, 0.375, 0.1853], ["P", 0.875, 0.125, 0.1853], ["P", 0.625, 0.875, 0.1853], ["P", 0.875, 0.625, 0.1853], ["Ga", 0.0, 0.25, 0.1483], ["Ga", 0.25, 0.0, 0.1483], ["Ga", 0.0, 0.75, 0.1483], ["Ga", 0.25, 0.5, 0.1483], ["Ga", 0.5, 0.25, 0.1483], ["Ga", 0.75, 0.0, 0.1483], ["Ga", 0.5, 0.75, 0.1483], ["Ga", 0.75, 0.5, 0.1483], ["P", 0.125, 0.125, 0.1112], ["P", 0.375, 0.375, 0.1112], ["P", 0.125, 0.625, 0.1112], ["P", 0.375, 0.875, 0.1112], ["P", 0.625, 0.125, 0.1112], ["P", 0.875, 0.375, 0.1112], ["P", 0.625, 0.625, 0.1112], ["P", 0.875, 0.875, 0.1112], ["Ga", 0.9978, 0.9989, 0.073], ["Ga", 0.252, 0.2454, 0.0728], ["Ga", 0.9979, 0.4967, 0.0739], ["Ga", 0.249, 0.7538, 0.0749], ["Ga", 0.4973, 0.0034, 0.0739], ["Ga", 0.7526, 0.2478, 0.0728], ["Ga", 0.5009, 0.498, 0.0754], ["Ga", 0.757, 0.7487, 0.0747], ["P", 0.1172, 0.366, 0.0368], ["P", 0.38, 0.1258, 0.033], ["P", 0.1252, 0.8704, 0.0348], ["P", 0.3786, 0.631, 0.0407], ["P", 0.6207, 0.3737, 0.0375], ["P", 0.8899, 0.1328, 0.0335], ["P", 0.6268, 0.8736, 0.0398], ["P", 0.8836, 0.6263, 0.0358], ["Ga", 0.0471, 0.2346, 0.9873], ["Ga", 0.2429, 0.004, 0.9988], ["Ga", 0.0314, 0.7211, 0.9965], ["Ga", 0.2548, 0.4986, 0.0089], ["Ga", 0.4694, 0.2931, 0.9971], ["Ga", 0.7458, 0.0085, 0.007], ["Ga", 0.5253, 0.7275, 0.0039], ["Ga", 0.7269, 0.5221, 0.0047], ["O", 0.4738, 0.7151, 0.4677], ["O", 0.6276, 0.5396, 0.8199], ["O", 0.368, 0.2833, 0.4056], ["Nb", 0.7394, 0.511, 0.426], ["O", 0.751, 0.4204, 0.5955], ["O", 0.4156, 0.5258, 0.4131], ["O", 0.0902, 0.4644, 0.5953], ["O", 0.3323, 0.7666, 0.638], ["Si", 0.6762, 0.9976, 0.918], ["O", 0.2531, 0.4068, 0.7422], ["O", 0.9169, 0.2164, 0.9539], ["O", 0.9747, 0.7548, 0.7353], ["Nb", 0.9645, 0.1579, 0.7137], ["O", 0.1291, 0.509, 0.8075], ["Si", 0.0731, 0.5135, 0.636], ["O", 0.6332, 0.3806, 0.4294], ["O", 0.4768, 0.3399, 0.5871], ["O", 0.1505, 0.6064, 0.9746], ["O", 0.2403, 0.5735, 0.4787], ["O", 0.4458, 0.2747, 0.8852], ["O", 0.6509, 0.2458, 0.6413], ["O", 0.4735, 0.4911, 0.6984], ["O", 0.4777, 0.8178, 0.5722], ["O", 0.1651, 0.8316, 0.6883], ["O", 0.2496, 0.2939, 0.8193], ["Si", 0.6127, 0.6649, 0.7956], ["O", 0.5428, 0.2584, 0.9541], ["Nb", 0.3312, 0.7938, 0.5861], ["O", 0.6304, 0.6283, 0.9817], ["O", 0.373, 0.3147, 0.666], ["O", 0.0834, 0.2378, 0.7384], ["Nb", 0.6226, 0.5318, 0.7173], ["O", 0.0117, 0.6981, 0.8125], ["O", 0.7971, 0.9443, 0.898], ["O", 0.2444, 0.9443, 0.58], ["O", 0.9347, 0.9922, 0.7335], ["O", 0.3901, 0.4562, 0.5249], ["O", 0.4039, 0.0791, 0.9277], ["Nb", 0.0464, 0.2991, 0.5737], ["Nb", 0.9396, 0.8568, 0.9094], ["O", 0.1201, 0.655, 0.6402], ["Nb", 0.2562, 0.1198, 0.5749], ["O", 0.6518, 0.349, 0.5338], ["O", 0.0384, 0.5888, 0.5205], ["Nb", 0.8969, 0.3696, 0.9333], ["O", 0.9448, 0.7367, 0.8761], ["O", 0.2133, 0.2042, 0.8923], ["O", 0.6282, 0.1261, 0.9016], ["Si", 0.9688, 0.7438, 0.4174], ["O", 0.0784, 0.3748, 0.9498], ["Nb", 0.4776, 0.3214, 0.5303], ["O", 0.9268, 0.5148, 0.6467], ["O", 0.1253, 0.428, 0.871], ["Nb", 0.8039, 0.6513, 0.6597], ["O", 0.0515, 0.9852, 0.9038], ["Nb", 0.0022, 0.89, 0.6963], ["O", 0.8991, 0.4663, 0.4568], ["O", 0.38, 0.4958, 0.8477], ["O", 0.6384, 0.1791, 0.3907], ["Nb", 0.3557, 0.6475, 0.4446], ["O", 0.2777, 0.6179, 0.6931], ["O", 0.8352, 0.6872, 0.4057], ["Nb", 0.8933, 0.5887, 0.4901], ["O", 0.5192, 0.7335, 0.824], ["Nb", 0.1471, 0.5196, 0.9271], ["O", 0.2864, 0.7685, 0.4137], ["Nb", 0.9068, 0.6764, 0.774], ["O", 0.9594, 0.7938, 0.9558], ["Nb", 0.2972, 0.4437, 0.6948], ["O", 0.4811, 0.0651, 0.4227], ["O", 0.1567, 0.3745, 0.5352], ["Si", 0.7736, 0.413, 0.5517], ["Nb", 0.1467, 0.3623, 0.7847], ["O", 0.3472, 0.3938, 0.9839], ["Nb", 0.291, 0.3447, 0.8708], ["O", 0.7192, 0.4765, 0.6715], ["O", 0.156, 0.6504, 0.8886], ["O", 0.8317, 0.2006, 0.7513], ["O", 0.2831, 0.9337, 0.8872], ["O", 0.0982, 0.1431, 0.553], ["Nb", 0.5047, 0.2325, 0.43], ["O", 0.449, 0.8101, 0.9674], ["O", 0.9832, 0.3193, 0.7972], ["Si", 0.5028, 0.1885, 0.9181], ["O", 0.6861, 0.4075, 0.7459], ["O", 0.7019, 0.0012, 0.9608], ["Nb", 0.043, 0.5844, 0.8551], ["O", 0.1509, 0.4339, 0.6661], ["O", 0.6133, 0.5247, 0.8872], ["O", 0.3696, 0.1827, 0.5413], ["O", 0.2589, 0.9221, 0.9539], ["O", 0.7974, 0.5446, 0.5325], ["O", 0.7206, 0.6743, 0.7055], ["O", 0.8121, 0.4472, 0.9674], ["Nb", 0.7967, 0.3456, 0.6411], ["O", 0.9355, 0.2783, 0.6142], ["O", 0.8709, 0.5196, 0.8441], ["O", 0.7263, 0.6111, 0.466], ["O", 0.4112, 0.711, 0.8966], ["O", 0.9734, 0.5239, 0.9095], ["Nb", 0.2095, 0.0505, 0.9164], ["O", 0.8934, 0.5114, 0.7627], ["Nb", 0.4775, 0.2516, 0.6287], ["O", 0.2966, 0.4499, 0.9146], ["O", 0.8993, 0.8061, 0.665], ["O", 0.0642, 0.6491, 0.393], ["O", 0.2632, 0.6565, 0.5599], ["O", 0.9818, 0.8844, 0.4061], ["Si", 0.2258, 0.7201, 0.6653], ["O", 0.7268, 0.3148, 0.8186], ["O", 0.849, 0.416, 0.3881], ["O", 0.57, 0.8991, 0.9073], ["O", 0.4878, 0.2573, 0.4803], ["Nb", 0.4094, 0.867, 0.9226], ["O", 0.6412, 0.5963, 0.3866], ["O", 0.7075, 0.686, 0.6252], ["Nb", 0.8213, 0.3415, 0.7764], ["O", 0.1565, 0.1186, 0.9693], ["O", 0.8753, 0.2646, 0.6827], ["Nb", 0.2011, 0.536, 0.5269], ["O", 0.7932, 0.3387, 0.8925], ["O", 0.412, 0.1101, 0.6131], ["Nb", 0.7295, 0.4389, 0.8557], ["O", 0.1333, 0.1215, 0.3941], ["O", 0.5553, 0.6289, 0.757], ["O", 0.9008, 0.3352, 0.5454], ["O", 0.202, 0.2421, 0.605], ["O", 0.9703, 0.7185, 0.4609], ["O", 0.0315, 0.0493, 0.6759], ["Nb", 0.4887, 0.6119, 0.8618], ["O", 0.7469, 0.7281, 0.7897]]}, "definitions": "The barrier for holes is the channel's valence edge less the insulator's, and that for electrons is the insulator's conduction edge less the channel's. By our own rule, the glass's valence edge passes over one filled level for every 20 anions, which in oxides usually puts it 0.2 to 0.7 eV under the highest, and with nitrogen can put it further. Its conduction edge passes over up to as many empty levels that are spread over fewer than ten atoms.", "run_times": ["r²SCAN and HSE06 on the channel's crystal in our DFT code (8 atoms): 15 s on 16 vCPUs (AMD EPYC).", "melt, quench and vibrations of the glass with PET-MAD, 6 runs (102 atoms): 1,927 to 2,257 s each on 4 vCPUs (AMD EPYC).", "r²SCAN relaxation of the glass in our DFT code, 6 runs (102 atoms): 293 to 1,144 s each on 16 vCPUs (AMD EPYC, Intel Xeon).", "levels of the glass in our DFT code, once with HSE06 and twice with dielectric-dependent PBE0, 6 runs (102 atoms): 356 to 1,213 s each on 16 vCPUs (AMD EPYC, Intel Xeon).", "melt and quench of the insulator on the channel with PET-MAD, 10 runs (219 atoms): 562 to 2,182 s each on 16 vCPUs (AMD EPYC, Intel Xeon).", "r²SCAN relaxation of the stack in our DFT code, 10 runs (219 atoms): 243 to 984 s each on 16 vCPUs (AMD EPYC, Intel Xeon)."]}